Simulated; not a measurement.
{"formula": "Ba2EuSbO6", "space_group": "Fm-3m", "property": "relaxed structure and ground state", "method": {"name": "RPBE", "program": "dft", "in_general": "The crystal is relaxed with density functional theory in a plane-wave PAW code, using RPBE, a GGA functional, with spin. DFT starts from a learned potential's guess (PET-MAD or PET-OMat) where that lies near the starting structure, and from the starting structure too where the guess goes far. A few collinear magnetic orders are tried wherever a moment survives, and the relaxation keeps the starting symmetry unless such an order lowers it. All this is at 0 K, for perfectly ordered crystals, without zero-point energy, spin–orbit coupling, a Hubbard U or long-range dispersion forces.", "caveats": ["The ground state's runs didn't search the filling of the open d or f shell, so a state of lower energy, perhaps with a gap, may have been missed."]}, "notes": ["Eu's 4f electrons are in the valence. Functionals often place such levels poorly, and we haven't tested RPBE on them."], "caution": "Some of these results are doubtful; see the notes after them.", "structure": {"cell": {"a": 8.677}, "sites": [["Ba", "8c", 0.25, 0.25, 0.25], ["Eu", "4a", 0, 0, 0], ["Sb", "4b", 0.5, 0.5, 0.5], ["O", "24e", 0.2657, 0, 0]], "relaxed_in": "RPBE", "starting_structure": "a measured one from the Crystallography Open Database", "before_relaxation": {"space_group": "Fm-3m", "cell": {"a": 8.489}, "sites": [["Ba", "8c", 0.25, 0.25, 0.25], ["Eu", "4a", 0, 0, 0], ["Sb", "4b", 0.5, 0.5, 0.5], ["O", "24e", 0.265, 0, 0]]}}, "values": {"volume_Å3_per_atom": 16.33, "density_g_per_cm3": 6.55, "formation_energy_eV_per_atom": -2.267, "band_gap_eV": 0.0, "magnetic_order": "ferromagnetic", "net_spin_moment_μB_per_formula_unit": 6.0, "largest_atomic_spin_moment_μB": 5.98}, "measured": ["Measured at an unlisted temperature: a = 8.489 Å (Zeitschrift für anorganische und allgemeine Chemie 510, 194, 1984; COD 1535913). The relaxed volume is 6.8% larger. In the measured cell, the relaxed fractional coordinates put every atom within 0.01 Å of its measured place."], "notes_on_the_results": {"notes": ["Relaxed Ba₂EuSbO₆: space group Fm-3m, 10 atoms in the primitive cell, 16.33 Å³ per atom, 6.55 g/cm³", "Neighbours: Ba has 12 O at 3.07 Å [BaO₁₂ cuboctahedron]. Eu has 6 O at 2.31 Å [EuO₆ octahedron]. Sb has 6 O at 2.03 Å [SbO₆ octahedron]. O has 1 Sb at 2.03 Å, 1 Eu at 2.31 Å and 4 Ba at 3.07 Å. The shortest Ba–Eu distance is 3.76 Å and Ba–Sb 3.76 Å.", "Formation energy: −2.267 eV per atom, from bcc Ba (space group Im-3m), hcp Eu (space group P6_3/mmc, ferromagnetic in RPBE; RPBE puts this form 24 meV per atom lower than bcc Eu), rhombohedral Sb (space group R-3m) and O₂ molecules.", "A moment of about 6 μB marks Eu as trivalent, or nearly so. The real trivalent ion has no moment in its ground state, since its orbital moment, which is left out here, cancels its spin. Functionals also tend to put its one empty majority-spin 4f level too low, which can make a gap far too narrow.", "Magnetism: ferromagnetic, with a net moment of 6.00 μB per formula unit (μ₀M = 0.428 T). The moments within atomic spheres, whose radii are about 0.4 of each atom's shortest bond and so grow with it, are Eu 5.98, O −0.04 μB.", "This is the lowest state found from eight collinear starts. On the structure relaxed from parallel spins, rougher runs with fewer k-points give the states these energies in meV per Eu, by the share of Eu–Eu pairs that are opposed: parallel, 0; 1/4 at 6.14 Å, +11.7; half at 6.14 Å, +16.7; 2/3 at 6.14 Å, +32. With each relaxed and with the full k-points, the best other state of short period lies 14.7 meV per Eu higher. An order that turns over less often, as with two layers up and two down, or unevenly, as with one spin in four, lies closer to parallel spins, at +10.9 meV per Eu with the full k-points, but isn't counted as the best other state.", "Band gap (RPBE): none, so it is a metal. The density of states at the Fermi level, averaged over about 0.1 eV, is 0.77 per eV per atom. Its spin polarisation is 100%, in favour of the majority spin. It is a half-metal: the minority spin has a gap of 3.62 eV, with the Fermi level 0.74 eV above the gap's lower edge."], "on_the_method": {"caveats": ["A moment of about 6 μB marks Eu as trivalent, or nearly so. The real trivalent ion has no moment in its ground state, since its orbital moment, which is left out here, cancels its spin. Functionals also tend to put its one empty majority-spin 4f level too low, which can make a gap far too narrow."]}}, "run_times": {"this_calculation": ["RPBE single point, 5 runs (spin-polarised): from 3 s (10 atoms, 4×4×4 k-mesh) to 17 s (20 atoms, 64 k-points, light settings) on 4 vCPUs (AMD EPYC), summing to 31 s.", "RPBE single point, 3 runs (spin-polarised): from 16 s (20 atoms, 256 k-points) to 84 s (40 atoms, 128 k-points) on 16 vCPUs (AMD EPYC), summing to 2.1 min.", "RPBE relaxation (10 atoms, 6×6×6 k-mesh, spin-polarised, 5 steps): 8 s on 4 vCPUs (AMD EPYC).", "RPBE single point, 7 runs (spin-polarised): from 5 s (10 atoms, 128 k-points, light settings) to 9 s (10 atoms, 8×8×8 k-mesh) on 4 vCPUs (AMD EPYC), summing to 44 s.", "RPBE relaxation, 2 runs (spin-polarised, 4 steps): 46 s (20 atoms, 108 k-points) and 4.0 min (40 atoms, 100 k-points) on 16 vCPUs (Intel Xeon).", "RPBE single point with band energies, 2 runs (10 atoms, 8×8×8 k-mesh, spin-polarised): 8 s (bands at 2 k-points) and 13 s (bands at 68 k-points) on 4 vCPUs (AMD EPYC).", "Together these used 1.9 vCPU-hours."]}}